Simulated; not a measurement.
{"material": "amorphous Ge₁₆Se₇₅Te₉", "nominal_atomic_percent": {"Ge": 16.0, "Se": 75.0, "Te": 9.0}, "how_its_cells_were_made": "A learned potential (a NEP) cooled 6 melts of about 100 atoms (starting temperature 1200 K) at 0.7 K/ps, under 0.3 GPa, and another, PET-MAD, annealed them. VASP, in r²SCAN+rVV10 without spin, then relaxed each glass's atoms and volume at 0 K. The melts were cooled under a load, which was chosen to bring six trial glasses near their measured densities. So fast a quench leaves more disorder than a real glass has, and the composition may really crystallise or unmix.", "cell": "Number 6 of 6. One cell's values scatter about the glass's.", "atoms_in_the_cell": {"Ge": 16, "Se": 75, "Te": 9}, "structure": {"method": "A learned potential's quench, last relaxed in r²SCAN+rVV10 by our DFT code.", "cubic_cell_side_angstrom": 14.623, "positions_angstrom": {"Ge": [[2.63, 13.23, 8.61], [8.06, 0.32, 13.75], [10.26, 13.68, 0.92], [6.81, 4.04, 8.95], [14.37, 5.24, 1.97], [3.71, 5.88, 9.42], [3.4, 9.9, 3.66], [11.93, 8.44, 5.09], [11.99, 11.25, 11.82], [9.91, 3.77, 9.34], [3.84, 9.62, 11.64], [11.67, 7.8, 11.46], [0.75, 8.26, 3.79], [7.45, 2.9, 2.73], [11.14, 6.98, 8.03], [12.94, 5.49, 13.62]], "Se": [[12.85, 3.13, 11.23], [10.35, 14.51, 13.32], [5.49, 0.79, 8.23], [0.0, 5.5, 11.93], [10.88, 5.87, 12.56], [13.54, 10.51, 10.11], [5.63, 2.27, 10.06], [1.7, 11.52, 7.2], [13.25, 12.83, 13.1], [7.57, 10.61, 8.43], [2.97, 3.6, 5.59], [13.99, 7.57, 10.89], [8.5, 3.06, 7.55], [11.01, 11.78, 4.77], [13.06, 8.09, 7.15], [5.4, 2.16, 1.79], [10.95, 6.29, 4.61], [4.6, 14.42, 13.11], [0.74, 13.52, 10.06], [11.93, 4.86, 8.64], [10.75, 1.93, 10.61], [6.14, 7.44, 14.45], [7.93, 13.98, 1.33], [12.57, 3.74, 2.2], [9.75, 11.56, 11.1], [5.67, 9.28, 3.36], [0.3, 13.05, 1.61], [6.21, 9.91, 11.82], [11.76, 0.5, 2.12], [9.43, 6.78, 6.34], [9.31, 13.4, 4.64], [13.22, 13.65, 3.18], [14.38, 1.65, 12.25], [10.7, 0.01, 6.26], [1.37, 1.11, 10.67], [0.1, 6.0, 4.17], [7.63, 5.21, 3.34], [9.89, 9.73, 5.29], [7.52, 1.53, 4.67], [12.52, 3.3, 14.47], [5.48, 5.65, 7.82], [3.27, 0.65, 7.47], [3.22, 7.52, 12.6], [4.34, 13.41, 0.56], [1.66, 4.26, 0.9], [10.8, 11.39, 1.29], [8.29, 5.05, 10.54], [8.44, 7.16, 0.08], [2.17, 7.59, 8.97], [9.6, 13.47, 9.69], [13.37, 9.56, 3.61], [4.09, 11.07, 0.13], [9.0, 8.28, 2.1], [4.43, 12.35, 9.78], [4.17, 6.36, 2.82], [5.03, 5.59, 0.84], [2.09, 0.85, 3.01], [2.5, 11.02, 13.02], [2.28, 3.96, 9.38], [14.05, 11.39, 0.24], [6.7, 8.89, 9.76], [9.19, 2.9, 1.07], [12.4, 11.5, 8.29], [10.19, 8.34, 9.7], [3.42, 12.26, 4.08], [5.67, 5.44, 4.52], [6.68, 13.8, 12.22], [7.73, 2.7, 13.89], [13.48, 7.05, 0.7], [3.23, 9.74, 9.35], [2.37, 8.67, 5.44], [4.8, 6.17, 11.52], [11.39, 9.41, 13.18], [1.93, 9.12, 1.91], [1.31, 12.5, 5.12]], "Te": [[12.13, 13.85, 9.32], [5.65, 11.61, 7.04], [1.21, 4.62, 7.18], [6.78, 11.4, 4.45], [4.96, 1.14, 4.13], [1.06, 1.83, 0.85], [0.97, 2.1, 4.96], [8.35, 10.66, 1.48], [11.14, 2.3, 5.54]]}}, "density": {"method": "The volume that VASP's r²SCAN+rVV10 gave after the learned potential's quench.", "known_error": "It was about 4% under the measured density in 32 chalcogenide glasses and films.", "g_per_cm3": 4.37}, "thermal_conductivity": {"method": "Calculated by the harmonic theory of Allen and Feldman, in r²SCAN+rVV10 without spin, by our plane-wave PAW DFT code. That relaxed the cell's atoms again at its volume, to 0.003 eV/Å, and found its force constants by perturbation theory, at 300 eV and Γ. They were interpolated to 4×4×4 wavevectors. The long-ranged forces of the Born charges are left out in this cell, where the filled and empty levels at that k-point, which may be a defect's, lie within 0.5 eV, and the levels there are smeared by 0.05 eV. A mode's diffusivity sums its couplings to the others by the heat flux, and we gave that sum's delta function a Gaussian's standard deviation of 0.35 meV, which is four spacings of the lower half of the modes. The modes have Bose–Einstein statistics, and the structure is frozen at every temperature. Anharmonicity, the long free paths of sound waves, any electrons' heat and a film's interfaces are left out.", "known_error": "It usually reads low, and it failed its check on changes. For about 35 chalcogenide glasses and films at room temperature, it gave a median of about 0.75 of the measured value, and 0.6 to 1.15 for eight in ten. Most bulk selenides read about 0.7, as did Ge₂Sb₂Te₅, the best-measured film, while one laboratory's films and two Te-rich glasses mostly read high. It followed the changes among bulk Ge–Ga–Se glasses, but among like tellurides it did worse than assuming none. Other temperatures are unchecked, and many such glasses soften or crystallise below 600 K.", "cautions": ["Some of these results are doubtful; see the notes after them."], "at_300_k_w_per_m_k": 0.126, "along_x_y_and_z_at_300_k_w_per_m_k": [0.113, 0.142, 0.122], "by_temperature_w_per_m_k": {"100 K": 0.117, "150 K": 0.122, "200 K": 0.124, "250 K": 0.125, "300 K": 0.126, "400 K": 0.126, "500 K": 0.127, "600 K": 0.127}, "notes_on_the_results": {"cautions": ["In this cell, some interpolated modes away from Γ are imaginary, and are left out."]}}, "run_times": ["r²SCAN+rVV10 relaxation, perturbation theory and Allen–Feldman sums in our DFT code (100 atoms): 1,059 s on 16 vCPUs (AMD EPYC)."]}